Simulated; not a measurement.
{"formula": "LuGaSe2", "space_group": "R-3m", "property": "band gap", "method": {"name": "HSE06, without phonons or spin–orbit coupling, but for the values that name the coupling", "program": "dft", "known_error": "In our tests on 27 semiconductors to which it gave under 1 eV, HSE06 missed the measured gap by 0.2 eV on average."}, "notes": ["Coordinates of k are in the reciprocal axes of the conventional cell."], "structure": {"cell": {"a": 4.003, "c": 21.603}, "sites": [["Lu", "3a", 0, 0, 0], ["Ga", "3b", 0, 0, 0.5], ["Se", "6c", 0, 0, 0.2597]], "relaxed_in": "r²SCAN+rVV10", "starting_structure": "a calculated one from the Alexandria database"}, "values": {"band_gap_eV": 0.88, "gap_type": "indirect", "valence_top_at": "zone-boundary point k = (0, 0, 1.5)", "conduction_bottom_at": "zone-boundary point k = (0, 0.5, 1)", "least_direct_gap_eV": 1.78, "least_direct_gap_at": "zone-boundary point k = (0, 0, 1.5)", "band_gap_with_spin_orbit_eV": 0.86}, "ground_state": {"method": "r²SCAN+rVV10", "program": "dft", "energy_above_hull_meV_per_atom": 134, "band_gap_eV": 0.58, "magnetic_order": "none"}, "notes_on_the_results": {"notes": ["The gap with spin–orbit coupling is HSE06's, less the 0.02 eV that the coupling takes from the gap in r²SCAN on this structure."]}, "run_times": {"this_property": ["HSE06 single point with band energies (4 atoms, 196 k-points, bands at 2 k-points): 22 s on 16 vCPUs (Intel Xeon).", "r²SCAN single point, 2 runs (4 atoms): 5 s (108 k-points) and 11 s (400 k-points) on 4 vCPUs (Intel Xeon).", "r²SCAN single point with band energies, 3 runs (4 atoms, 256 k-points): from 9 s (bands at 40 k-points) to 10 s (bands at 12 k-points) on 4 vCPUs (Intel Xeon), summing to 29 s.", "r²SCAN+SOC single point with band energies (4 atoms, 196 k-points, with a search for the band edges over many further k-points): 6 s on 16 vCPUs (Intel Xeon).", "Together these used 10 vCPU-minutes.", "Of these, the runs added for a study of the band edges with spin–orbit coupling (methods run: r²SCAN, r²SCAN+SOC) used 4.6 vCPU-minutes.", "A calculation may also rest on runs that weren't added for it."]}}